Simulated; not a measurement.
{"formula": "Mn3RhTe8", "space_group": "R-3m", "property": "plasma frequency and Fermi velocity", "method": {"name": "r²SCAN+rVV10", "program": "The DFT code and BoltzTraP2 26.3.1", "known_error": "In our tests on 28 metals, its plasma frequencies missed the measured ones by 13% in the median and were mostly too high, most of all in the magnets Fe and FeSn, at 1.7 and 2.6 times the measured."}, "notes": ["BoltzTraP2 interpolated the bands from 85 irreducible k-points. The sums over the Fermi surface are at 300 K, without spin–orbit coupling. The plasma frequency is Drude's, unscreened. All electrons are taken to have one mean free path λ, which isn't calculated. Correlations that make electrons heavier are left out.", "These are the figures of the magnetic order that is given, and can change much with that order.", "The remaining notes are on the crystal's structure and ground state.", "r²SCAN+rVV10 can give a metal moments that are too large, or that the real one lacks, and can choose the wrong order."], "values": {"plasma_frequency_eV": 3.22, "rms_fermi_velocity_1e5_m_per_s": 5.3, "resistivity_times_mean_free_path_1e-16_ohm_m2": 26.6, "lowest_plasma_frequency_eV": 2.43, "highest_plasma_frequency_eV": 3.55, "resistivity_times_mean_free_path_along_best_axis_1e-16_ohm_m2": 22.4, "resistivity_times_mean_free_path_along_worst_axis_1e-16_ohm_m2": 42.4, "spin_polarisation_of_current_percent": 44}, "structure": {"cell": {"a": 7.676, "c": 18.774}, "sites": [["Mn", "9d", 0.5, 0, 0.5], ["Rh", "3b", 0, 0, 0.5], ["Te", "6c", 0, 0, 0.2482], ["Te", "18h", 0.1643, 0.8357, 0.5805]], "relaxed_in": "r²SCAN+rVV10", "starting_structure": "a calculated one from the Alexandria database"}, "ground_state": {"method": "r²SCAN+rVV10", "program": "dft", "energy_above_hull_meV_per_atom": 36, "magnetic_order": "ferromagnetic"}, "notes_on_the_results": {"notes": ["The plasma frequency is 3.55 eV in the ab plane and 2.43 along c, with a root mean square of 3.22.", "The resistivity times λ is 22.4 × 10⁻¹⁶ Ω m² in the ab plane and 42.4 along c, with a harmonic mean of 26.6.", "The mean plasma frequency is 2.73 eV for the majority spin and 1.71 eV for the minority spin, which add in squares. In these sums the two spins have 0.27 and 0.10 states per eV and atom, with root-mean-square velocities of 5.29 and 5.33 × 10⁵ m/s. With one relaxation time, the current's spin polarisation is 44%, in favour of the majority spin."]}, "run_times": {"this_property": ["r²SCAN+rVV10 single point with band energies, 3 runs (12 atoms, 400 k-points, spin-polarised): from 25 s (bands at 32 k-points) to 78 s (bands at 320 k-points) on 16 vCPUs (AMD EPYC), summing to 2.3 min.", "BoltzTraP2, band interpolation and Boltzmann transport, 2 runs (12 atoms, 10 bands): 5 s (85 irreducible k-points) and 6 s (32 irreducible k-points) on 4 vCPUs.", "Together these used 38 vCPU-minutes."]}}